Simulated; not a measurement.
{"formula": "Mn2Pu3N6", "space_group": "I4/mmm", "property": "relaxed structure and formation energy", "method": {"name": "r²SCAN", "program": "dft", "known_error": "On compounds of Pa to Cm in our tests, with or without rVV10, it missed over 50 measured formation enthalpies by 0.07 to 0.08 eV per atom and 147 volumes by 2.2% on average."}, "notes": ["A learned potential took the relaxation's first steps, and DFT finished it. No distortion of lower symmetry was looked for, except any that an order of spins or orbitals brings, so the crystal may be unstable against one.", "The values with spin–orbit coupling rest on a further run, with no atom moved and the spins started along c. All the others leave it out. With Pa to Cm we haven't tested the coupling's effect on the formation energy against measurement, and it can differ much between functionals and between programs.", "The hull is built from a list of measured and predicted phases of these elements, in the same method. Most of those were relaxed by a learned potential and then loosely by DFT, which in a few left the potential's cell as it was.", "In our tests the cohesive energies of 22 transition metals missed by 0.4 eV per atom on average, and a compound carries its elements' errors in proportion.", "In our tests the cohesive energies of Th to Cm missed by up to 1 eV per atom.", "The density takes Pu's mass number as 244.", "The states at the Fermi level are averaged over about 0.1 eV.", "A label such as Pu1 counts that element's sites, in the structure's order.", "Our list of phases has no other structure of this formula, so none was compared.", "A partly filled 5f shell has several states in r²SCAN, and a calculation can end in one that is up to 0.1 eV per atom above the lowest, with another gap and another ranking of the magnetic orders. In our tests, r²SCAN's volumes for metals with moments on plutonium ran from 6% too small to 10% too large.", "The moments on plutonium are the spins alone, without the orbital moment, which opposes the spin and is usually as large or larger. The real moments on plutonium, and their order, may be quite different, and in many such metals they vanish. With five 5f electrons plutonium's real moment is about 1 μB at most, and with six it is zero, so a larger spin here doesn't mean a larger real moment.", "Plutonium has no stable isotope, so this crystal is radioactive.", "DFT can miss strong correlation in the 5f bands of plutonium, so the real states at the Fermi level may be quite different.", "r²SCAN can give a metal moments that are too large, or that the real one lacks, and can choose the wrong order."], "values": {"formation_energy_eV_per_atom": -1.201, "energy_above_hull_meV_per_atom": 0, "cohesive_energy_eV_per_atom": 5.28, "band_gap_eV": 0.0, "states_at_fermi_level_per_eV_per_atom": 0.68, "unenhanced_sommerfeld_coefficient_mJ_per_K2_per_mol_of_atoms": 1.61, "density_g_per_cm3": 11.57, "volume_Å3_per_atom": 12.09, "magnetic_order": "ferrimagnetic", "kind_of_order_is_decided_in_this_method": true, "net_moment_μB_per_formula_unit": 1.13, "formation_energy_with_spin_orbit_eV_per_atom": -1.214, "band_gap_with_spin_orbit_eV": 0.0, "states_at_fermi_level_with_spin_orbit_per_eV_per_atom": 0.67, "dimensions_of_bonding": 3, "is_polar": false, "nearest_neighbours_Å": {"Mn–N": 1.86, "Pu–N": 2.28}, "neighbours": {"Mn": "5 N (1 at 1.86 and 4 at 1.91 Å) and 8 Pu (4 at 3.03 and 4 at 3.27 Å)", "Pu1": "8 N at 2.45 Å, 8 Mn at 3.27 Å and 2 Pu at 3.36 Å [PuN₈ cube]", "Pu2": "9 N (1 at 2.28, 4 at 2.59 and 4 at 2.69 Å), 4 Mn at 3.03 Å and 1 Pu at 3.36 Å", "N1": "1 Mn at 1.86 Å and 5 Pu (1 at 2.28 and 4 at 2.69 Å)", "N2": "2 Mn at 1.91 Å (161° apart) and 4 Pu (2 at 2.45 and 2 at 2.59 Å)"}, "shortest_distances_of_other_pairs_Å": {"Mn–Mn": 3.76}, "lowest_mixture_of_other_formulas": [{"formula": "MnPu2N3", "space_group": "Immm", "share_of_atoms": 0.818, "formation_energy_eV_per_atom": -1.365, "structure_is_by_analogy": true}, {"formula": "N2", "space_group": "Pa-3", "share_of_atoms": 0.091, "formation_energy_eV_per_atom": -0.016, "structure_is_from": "the Materials Project"}, {"formula": "MnN", "space_group": "Fm-3m", "share_of_atoms": 0.091, "formation_energy_eV_per_atom": -0.587, "structure_is_from": "the Materials Project"}], "energy_above_that_mixture_meV_per_atom": -29}, "structure": {"cell": {"a": 3.763, "c": 18.786}, "sites": [["Mn", "4e", 0, 0, 0.3989], ["Pu", "2a", 0, 0, 0], ["Pu", "4e", 0, 0, 0.1787], ["N", "4e", 0, 0, 0.3001], ["N", "8g", 0, 0.5, 0.0839]], "relaxed_in": "r²SCAN", "before_relaxation": {"source": "a calculated one from the Alexandria database", "space_group": "I4/mmm", "cell": {"a": 3.742, "c": 18.452}, "sites": [["Mn", "4e", 0, 0, 0.3989], ["Pu", "2a", 0, 0, 0], ["Pu", "4e", 0, 0, 0.178], ["N", "4e", 0, 0, 0.2975], ["N", "8g", 0, 0.5, 0.0833]]}}, "notes_on_the_results": {"notes": ["Through its 5 N, Mn shares faces with 4 Pu, edges with 4 Pu, and corners with 4 Mn (Mn–N–Mn 161°) and 1 Pu. Through its 8 N, Pu1 shares faces with 2 Pu, edges with 8 Mn and 4 Pu, and corners with 8 Pu. Through its 9 N, Pu2 shares faces with 4 Mn and 5 Pu, edges with 4 Pu, and corners with 1 Mn and 8 Pu.", "The formation energy is relative to antiferromagnetic δ-Mn (lower in r²SCAN than its usual form), distorted δ-Pu (not its usual form, antiferromagnetic in r²SCAN, unlike the real metal) and N₂ molecules.", "The relaxed crystal is itself among the listed phases, one from Alexandria."]}, "run_times": {"relaxation_and_ground_state": ["The learned potential PET-OMat, first guess at the structure, which DFT may not use (11 atoms): 12 s on 4 vCPUs (AMD EPYC).", "r²SCAN single point, 16 runs (11 atoms, spin-polarised): from 25 s (72 k-points) to 2.5 min (512 k-points, light settings) on 4 vCPUs (Intel Xeon), summing to 24 min.", "r²SCAN single point, 17 runs (spin-polarised): from 32 s (22 atoms, 144 k-points, light settings) to 84 s (22 atoms, 288 k-points, light settings) on 16 vCPUs (Intel Xeon), summing to 15 min.", "r²SCAN relaxation, 5 runs (spin-polarised): from 2.1 min (11 atoms, 288 k-points, 9 steps) to 4.0 min (22 atoms, 144 k-points, 8 steps) on 16 vCPUs (Intel Xeon), summing to 16 min.", "r²SCAN single point with band energies (11 atoms, 675 k-points, bands at 157 k-points, spin-polarised): 37 s on 16 vCPUs (Intel Xeon).", "r²SCAN single point with density of states (11 atoms, 144 k-points, 1,152-point k-mesh for the density of states, spin-polarised): 29 s on 16 vCPUs (Intel Xeon).", "r²SCAN+SOC single point with density of states (11 atoms, 144 k-points, 1,152-point k-mesh for the density of states): 2.8 min on 16 vCPUs (Intel Xeon).", "Together these used 11 vCPU-hours."]}}